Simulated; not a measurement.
{"subject": "A step of wet etching: the Ge–Si bond of GeH₂(SiH₃)–SiH₃, attacked in water by H₃O⁺ (hydrolysis), with 3 further water molecules", "context": "The cluster is a free molecule that stands for one site of SiGe, with no lattice to hold it. The etchant is met in acid baths. Clusters and etchants are crossed systematically, so this needn't be a workable etch, and one step's rate isn't a film's etch rate.", "cluster_smiles": "[SiH3][GeH2:1][SiH3:2]", "etchant_smiles": "[OH3+:3]", "numbered_atoms": "1 is the centre, 2 leaves it, and 3 or an atom like it attacks. Protons on N, O, S and halogens are free to move, so the names are of the starting forms.", "total_charge": 1, "method": {"search": "A learned potential (OrbMol-v2), with a correction for the solvent that we fitted to DFT, searched at random for the complexes, intermediates and saddles, with protons passing directly or by way of the other molecules. It kept only paths on which the named etchant breaks the named bond, though a water may bind the centre too, and which leave the cluster's other bonds whole. So an attack by another of the molecules, on another bond or on a capping group may be faster. Most of that search ran on a quicker network that we taught to copy the potential, which then refined the lowest. All structures are closed shells, so no path by way of radicals, or of the solid's own electrons and holes, was searched.", "structures_and_vibrations": "B3LYP-D4 in PySCF, in a C-PCM continuum of water with SMD's radii (but at least 2 Å for metals), then converged the lowest candidates, followed each saddle downhill to both its ends by relaxations in short steps, and gave the vibrations, by differences of its forces. Its basis is def2-SVP on H to F, and def2-TZVP on heavier atoms without the main groups' f functions, with diffuse functions on N, chalcogens and halogens. Every structure, vibration and energy here is from DFT or beyond. ", "energies": "Final energies are single points by PySCF, in the def2-TZVPD basis with density fitting, in SMD's continuum of water at 25 °C, with SMD18's radii for Br and I and at least 2 Å for each metal. Elements past Kr have def2's scalar-relativistic core potentials, and there is no other relativity, no spin–orbit coupling and no counterpoise correction. The second continuum is C-PCM, with 1.2 times the van der Waals radii (1.32 Å for H, and at least 2.4 Å for metals) and no surface tensions. The values in a vacuum are on the same structures. There most ions with two or more negative charges don't bind their last electrons, which only the basis holds in. CCSD(T) is a composite estimate of its basis limit in a vacuum, with ωB97M-V's solvation energy added: Hartree–Fock in quadruple zeta, MP2's correlation extrapolated from triple and quadruple zeta (both by PySCF), and Psi4's DLPNO-CCSD(T) less its local MP2 in triple zeta, with its normal cut-offs, but for a tight one on pairs and looser ones on triples. The bases are jun-cc-pV(n+d)Z for H, B to F and Al to Cl, cc-pwCVnZ for the d block, and aug-cc-pwCVnZ less its highest diffuse shell for the heavier p block, with core potentials from Cu on. The d block's outer cores and the heavier p block's d shells are correlated, and other cores are frozen. On 14 small reactions of ours, the local approximation was 0.014 eV (0.6% of their mean size) from canonical CCSD(T) on average, and at most 0.04 eV (3%), and bound every complex a little too weakly.", "charges_and_bond_orders": "Charges, Wiberg's bond orders (both in intrinsic atomic orbitals) and frontier levels are ωB97M-V's in SMD. Atoms are numbered by their lines in that point's own structure, and angles are in degrees.", "free_energies": "A free energy adds to each method's energy the zero-point and thermal terms of a rigid rotor and harmonic oscillator, with Grimme's free-rotor entropy for soft modes, at 1 mol/L. Each state is the lowest arrangement that was found for it, with no symmetry number or entropy of conformers, so values are for one bond. Changes of conformer and of hydrogen bonds, the moves of protons away from an intermediate's centre or within the reactants' and products' complexes, and a metal's uptake of water are all taken to be fast.", "barriers_and_rates": "The barrier is the largest rise in free energy along the path, from the separate reactants, their complex, or any intermediate that is reached before that rise's top. B3LYP-D4, with estimated thermal terms, judges which minima off the path are so reached. But where such a minimum seemed deep enough to raise the barrier, and its way in lay within about 30 kJ/mol of that top, ωB97M-V at 25 °C settles it for all methods. Every method's barrier is along the path that is lowest by ωB97M-V, which needn't be its own lowest. Rates are Eyring's, with no tunnelling or recrossing. The continuum is that of pure water at 25 °C at every temperature, which is a rough stand-in for a hot or concentrated bath, and its own entropy is counted in the energy. Bringing molecules together costs a gas's entropy here, so a barrier from the separate reactants probably grows too fast with temperature, by roughly 15 kJ/mol in 100 K, and these rates give no reliable activation energy."}, "known_errors": "These calculations missed their check against measurements, in every method. On 31 measured rates of molecules in water, ωB97M-V's barriers are 13 kJ/mol (17%) off on average, which is over a hundredfold in rate. It orders 49 of 53 clearly different pairs of molecules' rates rightly, but its differences are about as far off as the measured ones are large. Against 19 etch rates of Si, Ge and their compounds, each taken as one site's barrier, it's 27 kJ/mol (30%) off, and orders only 16 of 21 clear pairs rightly, so it doesn't predict selectivities. Its 22 activation energies are 30 kJ/mol (51%) too low on average. No molecule tested an oxidation, fluoride's attack on Si, or any bond of Si or Ge but Si–O, and nothing tested HfO₂, ZrO₂, a low-k film or any III–V compound but AlN. For bonds of Ge, ωB97M-V rightly makes SiGe slower than Si in TMAH, but with a barrier 40 kJ/mol (46%) too high. That of Ge in H₂O₂ is 57 (83%) too high, which wrongly makes it slower than Si there, though it really etches far faster. Water's own path also runs in such a bath, so a barrier above water's doesn't mean that this etchant slows the step. In our own tests, three new searches in place of the one, with an earlier and less thorough way of following them up, moved 102 barriers by 4 kJ/mol (6%) on average, 13 of them by over 10, and by at most 26. Converging and vibrating the structures again in a triple-zeta basis on every atom moved 21 smaller cases' barriers by 1.2 kJ/mol (1.4%) on average, and by at most 4. The forces leave out the grid's response. Adding it, on a finer grid, moved 34 structures' free energies by 0.3 kJ/mol on average (0.4% of a typical barrier), and by at most 3.", "separate_reactants": {"about": "The zero of every level is the cluster alone at 1 mol/L, and the etchant together with its waters at 1 mol/L, each in the continuum.", "cluster": {"centre": "Ge2", "centre's_charge": 0.05, "centre's_neighbours": [{"atoms": "Ge2–Si3", "group": "SiH₃, which leaves", "length_ang": 2.391, "bond_order": 1.0, "charge": 0.44}, {"atoms": "Ge2–Si1", "group": "SiH₃", "length_ang": 2.391, "bond_order": 1.0, "charge": 0.44, "angle_from_the_leaving_atom": 111}, {"atoms": "Ge2–H7", "group": "H", "length_ang": 1.545, "bond_order": 0.97, "charge": -0.07, "angle_from_the_leaving_atom": 109}, {"atoms": "Ge2–H8", "group": "H", "length_ang": 1.545, "bond_order": 0.97, "charge": -0.07, "angle_from_the_leaving_atom": 109}], "highest_filled_eV": -9.633, "lowest_empty_eV": 1.108}, "etchant_with_its_waters": {"molecules": "H₃O⁺ + 3 H₂O", "highest_filled_eV": -12.24, "imaginary_modes_counted_as_real_per_cm": ["30i"]}}, "mechanism": "direct: no adduct of the new group was found to lie on the path", "lowest_path_found": [{"point": "the reactants' complex", "molecules": "GeSi₂H₈ + H₃O⁺ + 3 H₂O", "free_energy_at_25_C_kJ_per_mol": {"ωB97M-V": 35.9, "PBE0-D3(BJ)": 33.3, "r²SCAN-D4": 36.6, "LC-ωPBE-D3(BJ)": 34.4, "ωB97M-V in C-PCM": 45.4}, "energy_without_thermal_terms_by_ωB97M-V_kJ_per_mol": -21.0, "centre": "Ge2", "centre's_charge": 0.05, "centre's_neighbours": [{"atoms": "Ge2–Si3", "group": "SiH₃, which leaves", "length_ang": 2.392, "bond_order": 1.0, "charge": 0.44}, {"atoms": "Ge2–Si1", "group": "SiH₃", "length_ang": 2.392, "bond_order": 1.0, "charge": 0.43, "angle_from_the_leaving_atom": 111}, {"atoms": "Ge2–H11", "group": "H", "length_ang": 1.544, "bond_order": 0.96, "charge": -0.07, "angle_from_the_leaving_atom": 110}, {"atoms": "Ge2–H12", "group": "H", "length_ang": 1.546, "bond_order": 0.97, "charge": -0.07, "angle_from_the_leaving_atom": 109}]}, {"point": "saddle 1", "what": "Between the two ends of its descents, Ge2–O7 forms, Ge2–Si3 breaks, H20 moves from O5 to O6 and H21 moves from O6 to Si3.", "unstable_mode_per_cm": "1434i", "that_mode_mostly_changes": ["O6–H21", "Si3–H21"], "free_energy_at_25_C_kJ_per_mol": {"ωB97M-V": 204.9, "PBE0-D3(BJ)": 198.6, "r²SCAN-D4": 190.6, "LC-ωPBE-D3(BJ)": 210.9, "ωB97M-V in C-PCM": 207.7}, "energy_without_thermal_terms_by_ωB97M-V_kJ_per_mol": 152.9, "centre": "Ge2", "centre's_charge": 0.38, "centre's_neighbours": [{"atoms": "Ge2–Si3", "group": "SiH₃, which leaves", "length_ang": 2.784, "bond_order": 0.43, "charge": 0.29}, {"atoms": "Ge2–Si1", "group": "SiH₃", "length_ang": 2.391, "bond_order": 0.97, "charge": 0.46, "angle_from_the_leaving_atom": 96}, {"atoms": "Ge2–O7", "group": "OH₂", "length_ang": 2.26, "bond_order": 0.26, "charge": -0.71, "hydrogen_bonds_accepted": 0, "angle_from_the_leaving_atom": 166}, {"atoms": "Ge2–H11", "group": "H", "length_ang": 1.527, "bond_order": 0.95, "charge": -0.06, "angle_from_the_leaving_atom": 101}, {"atoms": "Ge2–H12", "group": "H", "length_ang": 1.535, "bond_order": 0.93, "charge": -0.05, "angle_from_the_leaving_atom": 78}], "other_changing_bonds": [{"atoms": "Si3–H21", "length_ang": 1.84, "bond_order": 0.43}, {"atoms": "O6–H21", "length_ang": 1.291, "bond_order": 0.35}]}, {"point": "the products' complex", "molecules": "GeSiH₇O⁺ + SiH₄ + 3 H₂O", "free_energy_at_25_C_kJ_per_mol": {"ωB97M-V": 34.6, "PBE0-D3(BJ)": 48.0, "r²SCAN-D4": 43.1, "LC-ωPBE-D3(BJ)": 42.0, "ωB97M-V in C-PCM": 44.2}, "energy_without_thermal_terms_by_ωB97M-V_kJ_per_mol": -17.6, "centre": "Ge2", "centre's_charge": 0.65, "centre's_neighbours": [{"atoms": "Ge2–Si3", "group": "SiH₄, which leaves", "length_ang": 4.534, "bond_order": 0, "charge": 0.56}, {"atoms": "Ge2–Si1", "group": "SiH₃", "length_ang": 2.4, "bond_order": 0.98, "charge": 0.45}, {"atoms": "Ge2–O5", "group": "OH₂", "length_ang": 1.904, "bond_order": 0.6, "charge": -0.69, "hydrogen_bonds_accepted": 0}, {"atoms": "Ge2–H11", "group": "H", "length_ang": 1.533, "bond_order": 0.96, "charge": -0.07}, {"atoms": "Ge2–H12", "group": "H", "length_ang": 1.535, "bond_order": 0.95, "charge": -0.07}]}], "barrier": {"at_25_C_kJ_per_mol": {"ωB97M-V": 204.9, "PBE0-D3(BJ)": 198.6, "r²SCAN-D4": 190.6, "LC-ωPBE-D3(BJ)": 210.9, "ωB97M-V in C-PCM": 207.7}, "range_over_the_methods_kJ_per_mol": 20.3, "that_range_as_percent_of_ωB97M-V's_barrier": 10, "by_ωB97M-V_it_runs": "from the separate reactants to saddle 1", "its_parts_by_ωB97M-V_kJ_per_mol": {"energy_in_a_vacuum": 135.1, "the_continuum": 17.8, "zero_point_energy": -2.3, "thermal_enthalpy": -1.5, "minus_T_times_entropy": 55.8}, "the_same_rise_by_the_structures'_B3LYP-D4_kJ_per_mol": 207.1}, "rates": [{"celsius": 25, "barrier_by_ωB97M-V_kJ_per_mol": 204.9, "log10_of_the_rate_per_second_with_1_mol_per_L_of_etchant": {"ωB97M-V": -23.1, "PBE0-D3(BJ)": -22.0, "r²SCAN-D4": -20.6, "LC-ωPBE-D3(BJ)": -24.1, "ωB97M-V in C-PCM": -23.6}, "log10_of_the_dilute_rate_constant_from_the_separate_reactants_by_ωB97M-V_L_per_mol_s": -23.1}, {"celsius": 80, "barrier_by_ωB97M-V_kJ_per_mol": 214.8, "log10_of_the_rate_per_second_with_1_mol_per_L_of_etchant": {"ωB97M-V": -18.9, "PBE0-D3(BJ)": -18.0, "r²SCAN-D4": -16.8, "LC-ωPBE-D3(BJ)": -19.8, "ωB97M-V in C-PCM": -19.3}}, {"celsius": 160, "barrier_by_ωB97M-V_kJ_per_mol": 229.0, "log10_of_the_rate_per_second_with_1_mol_per_L_of_etchant": {"ωB97M-V": -14.7, "PBE0-D3(BJ)": -13.9, "r²SCAN-D4": -12.9, "LC-ωPBE-D3(BJ)": -15.4, "ωB97M-V in C-PCM": -15.0}}], "net_reaction": {"about": "That bond's reaction with the neutral reagent, between separate molecules in the continuum with no explicit water, each at 1 mol/L but for water, which is pure. Against eight measured equilibria, ωB97M-V's net reactions are 28 kJ/mol (109%) too favourable for the four in which HF replaces a borate's OH, and 6 (47%) off on average for the rest.", "smiles": "O + [SiH3][GeH2][SiH3] >> [OH][GeH2][SiH3] + [SiH4]", "free_energy_at_25_C_kJ_per_mol": {"ωB97M-V": -3.8, "PBE0-D3(BJ)": 12.1, "r²SCAN-D4": 2.0, "LC-ωPBE-D3(BJ)": 5.4, "CCSD(T)": 4.0, "ωB97M-V in C-PCM": -3.7}, "energy_without_thermal_terms_by_ωB97M-V_kJ_per_mol": 14.4}, "other_saddles_or_held_points": {"about": "These are the structures' own B3LYP-D4 energies, with no thermal terms, above the reactants' complex. None is on the paths above.", "list": [{"between": ["the products' complex", "an intermediate with the bond broken and nothing in its place"], "is_a_saddle": false, "energy_kJ_per_mol": 121.3, "changing_bonds_ang": ["Ge–O 3.46"]}, {"between": ["the reactants' complex", "a side reaction's product"], "is_a_saddle": true, "energy_kJ_per_mol": 170.4, "changing_bonds_ang": ["Ge–Si 2.66", "Ge–H 1.88", "Si–O 2.85", "O–H 1.49"]}, {"between": ["the reactants' complex", "an intermediate with the bond broken and nothing in its place"], "is_a_saddle": true, "energy_kJ_per_mol": 180.6, "changing_bonds_ang": ["Ge–Si 2.66", "Si–H 1.80", "O–H 1.44"]}]}, "starts_in_the_search": 9663, "series": ["Ge–SiH₃, with H or SiH₃ on the centre, in which what changes is the number of SiH₃ groups on the centre", "Ge(SiH₃)–SiH₃, with H or OH on the centre, in which what changes is the number of OH groups on the centre", "Ge(SiH₃)–SiH₃, with H or F on the centre, in which what changes is the number of F groups on the centre", "MH₂ with two M′H₃ groups, one of which leaves, in which what changes is the elements M and M′", "GeH₂(SiH₃)–SiH₃ with each etchant"], "structures_ang": {"the separate cluster": ["Si -1.481 -1.152 -0.720", "Ge -0.502 0.791 0.270", "Si 1.864 0.550 0.514", "H -1.223 -2.344 0.131", "H -2.951 -0.991 -0.875", "H -0.888 -1.396 -2.061", "H -0.806 2.025 -0.609", "H -1.141 1.042 1.655", "H 2.465 1.764 1.126", "H 2.170 -0.618 1.382", "H 2.494 0.328 -0.813"], "the reactants' complex": ["Si 2.162 -1.635 0.430", "Ge 1.707 0.661 0.920", "Si 1.570 1.966 -1.080", "O -1.176 -1.744 1.867", "O -1.849 2.017 0.214", "O -0.998 -1.263 -2.327", "O -2.173 -0.510 -0.163", "H 3.477 -1.740 -0.256", "H 2.216 -2.448 1.673", "H 1.121 -2.198 -0.465", "H 0.403 0.790 1.737", "H 2.848 1.221 1.800", "H 0.595 1.366 -2.029", "H 1.155 3.364 -0.792", "H 2.901 1.996 -1.742", "H -0.732 -1.101 2.444", "H -1.858 -2.156 2.422", "H -1.773 -1.006 0.638", "H -2.678 2.479 0.418", "H -1.282 2.155 0.991", "H -0.290 -0.650 -2.587", "H -1.614 -1.268 -3.078", "H -2.046 0.494 -0.016", "H -1.688 -0.791 -1.018"], "saddle 1": ["Si -1.670 0.434 -1.064", "Ge -0.100 1.021 0.641", "Si -1.538 -0.055 2.768", "O 2.191 0.403 -2.194", "O 1.137 -1.980 -1.116", "O 0.135 -2.110 1.288", "O 0.893 2.376 -0.871", "H -0.987 0.391 -2.378", "H -2.722 1.480 -1.073", "H -2.272 -0.883 -0.751", "H 1.258 0.349 0.828", "H -0.351 2.254 1.519", "H -2.693 0.795 2.367", "H -0.868 0.587 3.930", "H -2.111 -1.352 3.238", "H 2.044 0.411 -3.155", "H 1.485 -1.129 -1.470", "H 3.157 0.394 -2.092", "H 0.530 -2.312 -1.795", "H 0.515 -2.044 0.345", "H -0.441 -1.010 1.642", "H -0.551 -2.801 1.260", "H 1.498 3.009 -0.450", "H 1.462 1.773 -1.418"], "the products' complex": ["Si 0.132 0.389 3.085", "Ge 1.628 1.462 1.546", "Si -0.245 -2.417 0.132", "O -1.780 1.263 -0.418", "O 0.719 1.659 -0.116", "O -1.277 -0.113 -2.771", "O 1.391 0.345 -2.194", "H 0.488 0.860 4.446", "H 0.288 -1.082 3.001", "H -1.258 0.779 2.752", "H 2.865 0.671 1.105", "H 1.963 2.924 1.874", "H -1.361 -1.553 0.588", "H 1.023 -1.653 0.188", "H -0.499 -2.855 -1.263", "H -0.148 -3.605 1.015", "H -2.137 0.664 0.256", "H -1.733 0.727 -1.246", "H -0.305 1.532 -0.145", "H 0.487 0.081 -2.494", "H -1.602 0.324 -3.575", "H -1.574 -1.034 -2.849", "H 1.856 -0.485 -2.005", "H 1.079 1.113 -0.914"]}, "run_times": ["search by a learned potential (OrbMol-v2) plus a model of solvation (24 atoms): 828 s on 32 vCPUs (Intel Xeon).", "convergence of saddles, with the descents to their ends, by B3LYP-D4 in C-PCM water, in PySCF, 3 runs (24 atoms): 397 to 930 s each on 8 vCPUs (AMD EPYC).", "relaxation of the lowest candidates by B3LYP-D4 in C-PCM water, in PySCF, 2 runs (24 atoms): 393 to 402 s each on 8 vCPUs (AMD EPYC).", "vibrations by B3LYP-D4 in C-PCM water, in PySCF, 3 runs (24 atoms): 440 to 594 s each on 16 vCPUs (AMD EPYC, Intel Xeon).", "search by a learned potential (OrbMol-v2) plus a model of solvation, 2 runs (11 to 13 atoms): 19 to 310 s each on 16 vCPUs (AMD EPYC).", "relaxation of the lowest candidates by B3LYP-D4 in C-PCM water, in PySCF, 5 runs (3 to 13 atoms): 15 to 107 s each on 4 vCPUs (AMD EPYC).", "vibrations by B3LYP-D4 in C-PCM water, in PySCF, 5 runs (3 to 13 atoms): 7 to 152 s each on 4 vCPUs (AMD EPYC, Intel Xeon).", "search by a learned potential (OrbMol-v2) plus a model of solvation, 3 runs (3 to 9 atoms): 10 to 30 s each on 4 vCPUs (AMD EPYC).", "def2-TZVPD single points in PySCF, in four functionals in SMD water, and in ωB97M-V also in C-PCM and a vacuum, 8 runs (3 to 24 atoms): 18 to 474 s each on 4 vCPUs (AMD EPYC)."]}